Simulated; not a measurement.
{"formula": "MgCrP2O7", "space_group": "C2", "property": "orbital make-up of the electronic states", "method": {"name": "r²SCAN+U (U = 1 eV on Cr), with Löwdin's projections of the states", "program": "our DFT code", "known_error": "In our tests on eleven compounds of Cr to Ni, VASP's U, which acts on other orbitals than our DFT code's, gave the d states 1 to 9 points more of the valence edge, in one made the lowest empty state another band's, and moved the d states' centre up by up to 0.4 eV and the anion's p down by up to 0.6 in the five where those were compared, while another choice of orbitals often changes a share by 10 to 60% of itself."}, "notes": ["Our DFT code projects the states on free atoms' orbitals, made orthogonal by Löwdin's method, and our own script averages over energy, so counts and shares are approximate.", "A shell's centre is the mean energy of the middle 80% of its filled states, over all its element's atoms, and its marks are the means around their 10% and 90% points. Its count includes its share of the bonds, so a formally empty shell has one too.", "What a shell has below the lowest energy that is counted, as in the 2s bands of N, O and F, is left out, so its count can be short.", "Energies are from the valence-band top, and states are counted down to −12 eV. A shell may have gaps between its marks, so its centre is a mean and needn't be a level. Weight in a distant band can pull a mark far out, and the centre too.", "The U lowers the filled states of the shell that it acts on and raises the empty ones, so these figures depend on its size.", "The shares of the highest filled and the lowest empty state are means over any states that are degenerate with them. Those within 0.3 eV can differ, since a flatter band nearby can outweigh that state.", "The rest of the states lies in shells that aren't named, such as most elements' outer s, or in no orbital, as between the atoms. Most metals' empty p shells aren't projected on, so their neighbours' counts and shares take in part of that weight.", "The remaining notes are on the crystal's structure and ground state.", "In our tests on oxides, the gap in r²SCAN with a U missed measured ones by 0.5 eV on average, and was about as often too wide as too narrow.", "r²SCAN+U can choose the wrong magnetic order, or give one to a crystal that really has none."], "caution": "The crystal's structure or ground state is in some doubt; see the notes after the results.", "structure": {"cell": {"a": 6.637, "b": 8.337, "c": 4.529, "beta": 105.02}, "sites": [["Mg", "2a", 0, 0, 0], ["Cr", "2a", 0, 0.3773, 0], ["P", "4c", 0.208, 0.677, 0.4098], ["O", "2b", 0, 0.6277, 0.5], ["O", "4c", 0.1268, 0.1865, 0.284], ["O", "4c", 0.1859, 0.8339, 0.2429], ["O", "4c", 0.2372, 0.5343, 0.2115]], "relaxed_in": "r²SCAN+U (U = 1 eV on Cr)", "starting_structure": "a calculated one from the Materials Project"}, "values": {"filled_shells": {"Cr 3d": {"electrons_per_atom": 4.4, "centre_eV": -1.35, "lower_mark_eV": -5.4, "upper_mark_eV": -0.1}, "P 3p": {"electrons_per_atom": 0.9, "centre_eV": -7.35, "lower_mark_eV": -9.0, "upper_mark_eV": -4.6}, "O 2p": {"electrons_per_atom": 4.9, "centre_eV": -5.17, "lower_mark_eV": -8.3, "upper_mark_eV": -3.0}}, "shares_within_0.3_eV_of_the_valence_band_top_percent": {"Cr 3d": 81, "O 2p": 13, "P 3p": 1, "the rest": 6}, "shares_within_0.3_eV_of_the_conduction_band_bottom_percent": {"Cr 3d": 78, "O 2p": 12, "P 3p": 2, "the rest": 8}, "shares_of_the_highest_filled_state_percent": {"Cr 3d": 79, "O 2p": 16, "P 3p": 1, "the rest": 5}, "shares_of_the_lowest_empty_state_percent": {"Cr 3d": 79, "O 2p": 9, "P 3p": 2, "the rest": 9}}, "ground_state": {"method": "r²SCAN+U", "program": "our DFT code", "energy_above_hull_meV_per_atom": 25, "magnetic_order": "antiferromagnetic", "kind_of_order_is_decided_in_this_method": false}, "notes_on_the_results": {"notes": ["The remaining notes are on the crystal's structure and ground state.", "Another structure of this formula, one from the Materials Project in space group P-1, lies 14 meV per atom below the crystal.", "The magnetic order is undecided, since the lowest states are too close to rank with confidence.", "The electrons with a U may settle in several states, and this is the lowest that a search found in this cell."]}, "run_times": {"this_property": ["Our DFT code, r²SCAN+U single point with density of states (22 atoms, 80 k-points, 810-point k-mesh for the density of states, spin-polarised): 77 s on 16 vCPUs (AMD EPYC)."]}}